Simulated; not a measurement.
{"formula": "Na3BiMg2O6", "space_group": "C2/m", "property": "Bader charges", "method": {"name": "r²SCAN, with Bader's analysis of the density", "program": "our DFT code", "known_error": "In our tests on over 100 crystals, our DFT code's and VASP's mean charges of an element differed by 0.01 e in the median, and by about 0.3 e at most, in perchlorates, where our DFT code's match a calculation with all the electrons."}, "notes": ["A Bader charge is not an oxidation state: in a salt it's usually smaller, and in an alloy it also counts how the atoms share the space.", "Our own script averages the atoms' charges, and gives any maximum of the density on a bond between two like atoms of a non-metal or metalloid to those atoms.", "The values leave out spin–orbit coupling.", "The remaining notes are on the crystal's structure and ground state.", "The gap in r²SCAN is typically 20 to 30% too narrow, by our tests."], "structure": {"cell": {"a": 5.426, "b": 9.402, "c": 5.7, "beta": 108.42}, "sites": [["Na", "2a", 0, 0, 0], ["Na", "4g", 0, 0.3278, 0], ["Bi", "2d", 0, 0.5, 0.5], ["Mg", "4h", 0, 0.1664, 0.5], ["O", "4i", 0.2395, 0, 0.7088], ["O", "8j", 0.2346, 0.3348, 0.7085]], "relaxed_in": "r²SCAN", "starting_structure": "a calculated one from the Materials Cloud three-dimensional crystals database, as copied in the data set Massive Atomic Diversity"}, "values": {"mean_charges_e": {"Na": 0.86, "Bi": 2.5, "Mg": 1.75, "O": -1.43}, "mean_basin_volumes_Å3": {"Na": 7.8, "Bi": 12.5, "Mg": 4.7, "O": 15.4}}, "ground_state": {"method": "r²SCAN", "program": "our DFT code", "energy_above_hull_meV_per_atom": 0, "magnetic_order": "none"}, "run_times": {"this_property": ["Our DFT code, r²SCAN single point with Bader charges (12 atoms, 294 k-points): 21 s on 4 vCPUs (AMD EPYC)."]}}